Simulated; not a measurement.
{"formula": "NbFeSb", "space_group": "F-43m", "property": "the elastic constants, and the bulk, shear and Young's moduli", "method": {"name": "small strains, starting from the crystal as relaxed in rVV10", "program": "VASP 6.6.1", "run_in": "rVV10", "as_run": ["VASP strained the relaxed crystal, in rVV10."], "in_general": "The cell is strained slightly along each independent direction, its atoms are relaxed, and the elastic constants are read from the stresses, in the ground state's own method and magnetic order. The moduli are Hill's means for a dense polycrystal at 0 K. They say how a perfect crystal gives at first, and nothing of when it yields or breaks. Our DFT code, VASP or ABINIT gives the forces and stresses, and our own scripts fit the constants to them. Outside our DFT code they also relax the atoms, and they correct VASP's stress for its cutoff."}, "notes": ["VASP strained the relaxed crystal, in rVV10."], "structure": {"cell": {"a": 6.005}, "sites": [["Nb", "4a", 0, 0, 0], ["Fe", "4c", 0.25, 0.25, 0.25], ["Sb", "4b", 0.5, 0.5, 0.5]], "relaxed_in": "rVV10", "starting_structure": "a calculated one from the Materials Project"}, "values": {"bulk_modulus_in_GPa": 159, "shear_modulus_in_GPa": 77, "Young's_modulus_in_GPa": 198}, "notes_on_the_results": {"notes": ["Elastic constants in GPa (atoms relaxed under strains of about 1%): C₁₁ = 294, C₁₂ = 90.7, C₄₄ = 63.4.", "A polycrystal, by Hill's mean: bulk modulus 159 GPa, shear modulus 76.7 GPa, Young's modulus 198 GPa, Poisson's ratio 0.29."]}, "run_times": {"this_calculation": ["The learned potential PET-OMat, finite-difference Hessian to precondition DFT's relaxation, 2 runs (3 atoms): 10 s each on 4 vCPUs (AMD EPYC).", "VASP, rVV10 relaxation in a fixed cell for the elastic constants, 2 runs (3 atoms, 1,024 k-points, 2 steps): 1.9 to 2.2 min each on 16 vCPUs.", "Together these used 67 vCPU-minutes."]}}